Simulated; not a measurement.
{"formula": "RbK3Au2Sb2", "space_group": "Pm", "property": "Bader charges", "method": {"name": "r²SCAN+rVV10, with Bader's analysis of the density", "program": "our DFT code", "known_error": "In our tests on over 100 crystals, our DFT code's and VASP's mean charges of an element differed by 0.01 e in the median, and by about 0.3 e at most, in perchlorates, where our DFT code's match a calculation with all the electrons."}, "notes": ["A Bader charge is not an oxidation state: in a salt it's usually smaller, and in an alloy it also counts how the atoms share the space.", "Our own script averages the atoms' charges, and gives any maximum of the density on a bond between two like atoms of a non-metal or metalloid to those atoms.", "The values leave out spin–orbit coupling.", "The remaining notes are on the crystal's structure and ground state.", "Without spin–orbit coupling, a narrow gap in r²SCAN+rVV10 of a compound of Sb, Te, Hg or Tl can be too wide as well as too narrow."], "values": {"mean_charges_e": {"Rb": 0.73, "K": 0.76, "Au": -0.7, "Sb": -0.8}, "mean_basin_volumes_Å3": {"Rb": 29.8, "K": 23.9, "Au": 36.4, "Sb": 48.0}}, "structure": {"cell": {"a": 6.401, "b": 6.527, "c": 6.751, "beta": 106.55}, "sites": [["Rb", "1a", 0, 0, 0], ["K", "1a", 0.3478, 0, 0.6716], ["K", "1b", 0.0345, 0.5, 0.3141], ["K", "1b", 0.685, 0.5, 0.6434], ["Au", "2c", 0.5224, 0.2534, 0.1567], ["Sb", "1a", 0.7718, 0, 0.4321], ["Sb", "1b", 0.2596, 0.5, 0.8826]], "relaxed_in": "r²SCAN+rVV10", "starting_structure": "a calculated one from the Open Quantum Materials Database"}, "ground_state": {"method": "r²SCAN+rVV10", "program": "our DFT code", "energy_above_hull_meV_per_atom": 3, "magnetic_order": "none"}, "run_times": {"this_property": ["Our DFT code, r²SCAN+rVV10 single point with Bader charges (8 atoms, 150 k-points): 46 s on 4 vCPUs (Intel Xeon)."]}}